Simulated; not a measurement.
{"formula": "Sc6Fe2Sn", "space_group": "Immm", "property": "Mössbauer parameters", "of": {"nucleus": "119Sn"}, "method": {"name": "r²SCAN", "program": "dft", "known_error": "In our tests its isomer shifts missed 27 measured ones by 0.12 mm/s on average, and its splittings were typically a quarter off, and too large for tin(II)."}, "notes": ["The parameters are for atoms at rest. Velocities are for the γ ray of 23.87 keV. The splitting has the sign of eQVzz, for the excited level's tabulated quadrupole moment Q of −132 mb (Stone, IAEA, INDC(NDS)-0833, 2021). A site's number counts its element's sites in the structure's order.", "The hyperfine field rests on the calculated magnetic order, leaves out its orbital and dipolar parts, and isn't given as a value. At Sb in Pd₂MnSb it was 15% too large (Phys. Rev. C 13, OSTI 7362589).", "The isomer shift is against CaSnO₃ or SnO₂, from the density at the nucleus by a straight line that is fitted to the measured shifts of 27 sites. How well it ranks similar crystals hasn't been tested.", "Spin–orbit coupling is left out, which can move the gradients at and beside Sn. In our tests it moved some heavy elements' by next to nothing, and Bi's in Bi₂Se₃ by over half.", "The gradients are those of the magnetic state, whose order, uneven filling of the orbitals or slight distortion can give a site a gradient or an asymmetry that the structure's symmetry forbids.", "The remaining notes are on the crystal's structure and ground state.", "r²SCAN puts the magnetic metals Cr, Fe and Co too low in energy beside many of their compounds, so one that has been made can seem unstable, most of all where that element is among its competing phases.", "r²SCAN can give a metal moments that are too large, or that the real one lacks, and can choose the wrong order."], "structure": {"cell": {"a": 8.899, "b": 8.982, "c": 9.437}, "sites": [["Sc", "8l", 0, 0.2033, 0.1868], ["Sc", "8m", 0.2839, 0, 0.2384], ["Sc", "8n", 0.3114, 0.2835, 0], ["Fe", "4e", 0.1243, 0, 0], ["Fe", "4i", 0, 0, 0.3854], ["Sn", "2b", 0, 0.5, 0.5], ["Sn", "2d", 0.5, 0, 0.5]], "relaxed_in": "r²SCAN", "starting_structure": "a calculated one from the Alexandria database"}, "values": {"sites": {"Sn1": {"isomer_shift_mm_per_s": 1.8, "quadrupole_splitting_mm_per_s": 0.25, "Vzz_1e21_V_per_m2": -2.92, "asymmetry": 0.43, "Vzz_axis": "along b", "contact_hyperfine_field_T": null}, "Sn2": {"isomer_shift_mm_per_s": 1.64, "quadrupole_splitting_mm_per_s": 0.37, "Vzz_1e21_V_per_m2": -4.12, "asymmetry": 0.71, "Vzz_axis": "along c", "contact_hyperfine_field_T": null}}, "mean_isomer_shift_mm_per_s": 1.72}, "ground_state": {"method": "r²SCAN", "program": "dft", "energy_above_hull_meV_per_atom": 51, "magnetic_order": "ferromagnetic"}, "notes_on_the_results": {"notes": ["At Sn1 the calculation gives a contact hyperfine field of +4.1 T, counted as positive along the crystal's net spin moment.", "At Sn2 the calculation gives a contact hyperfine field of +1.5 T, counted as positive along the crystal's net spin moment.", "By Löwdin's projections, Sn1's valence shell holds 1.46 s and 3.54 p electrons, of which the p orbital along the axis of Vzz holds 1.19 electrons, and the two across it 1.18 each on average; Sn2's valence shell holds 1.45 s and 3.67 p electrons, of which the p orbital along the axis of Vzz holds 1.26 electrons, and the two across it 1.21 each on average. These counts move charge from anions to cations, so they compare only between sites with like neighbours, and to about 0.03 electron. In our tests an imbalance of under 0.2 electron followed the gradient poorly. In a few test crystals an s electron was worth about +3.6 mm/s of shift, and a p electron −0.4."]}, "run_times": {"this_property": ["r²SCAN single point with electric field gradients, 2 runs (18 atoms, spin-polarised): 1.7 min (256 k-points) and 2.6 min (500 k-points) on 16 vCPUs (Intel Xeon).", "r²SCAN single point (18 atoms, 256 k-points, spin-polarised): 74 s on 16 vCPUs (AMD EPYC).", "Together these used 89 vCPU-minutes."]}}